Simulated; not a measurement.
{"film": "amorphous Y₂O₃", "guest": "Au", "method": "Plane-wave PAW DFT in our DFT code, at Γ, in fixed periodic cells with one added atom of the guest. Many starts were proposed by a learned potential, and r²SCAN found every structure here, with a cutoff of 330 eV, coarse grids and a held total spin. Energies are single points at those structures, with a free spin and the program's search for lower electronic states, in r²SCAN, r²SCAN+rVV10 and PBEsol at 570 eV, and in HSE06 and DD-PBE0 at 510 eV. (The cutoffs are smooth, and the program's warnings quote their upper ends, 10% higher.) Another method may prefer another site, spin or path than r²SCAN's. DD-PBE0 is PBE0 with 1/ε∞ of exact exchange, here 0.26. A full shell with a wide gap was tested for a magnetic state only in r²SCAN. There is no spin–orbit coupling, and no thermal or zero-point term. A cell's highest filled and lowest empty Kohn–Sham levels are given where they lie at the guest, shifted for its images, which can put them outside the gap.", "cells": "The film is modelled by 6 periodic cells, with no surface, which were chosen from 12 for a low energy and a wide gap. First the learned potential PET-MAD-S 1.6 quenched them from the melt at a median rate of about 600 K/ps, with springs to keep hot anions from pairing. r²SCAN, in an earlier build of our DFT code, then aged each by keeping whichever of over 100 local disturbances lowered it, and r²SCAN+rVV10 relaxed it to zero stress. This record uses 1 of them. Cell 1 is left out, as its film partly crystallised during the searches.", "check_against_measurements": "We found no measured energy of solution or charge level to check these against. Ten ions' bonds in silica, two silicate glasses and As₂Se₃ were a mean of 3.7% from those in X-ray absorption, and mostly too long, which missed our mark of 3%. The measured ions have compensating charges nearby, which these lack, and six are in a glass of another composition.", "known_errors": "Cells scatter by a median 0.14 eV, and in 10 trials another seed's first search moved the stablest energy by a mean of 0.15 eV (each about 6% of a typical one), and at worst by 0.65 eV. In cells four times as large, 9 energies at charge +1 moved by a mean of 0.02 eV (about 1%), 16 at +2 by 0.10 eV (2%), and 10 at higher charges by 0.25 eV (5%), and at worst by 0.53 eV. About a tenth of charged sites have a potential that is centred away from the guest, and can be further off. VASP's r²SCAN, at the same structures, differed from 21 energies of solution by a mean of 0.04 eV (1.5%). A search twice as hard found a site over 0.1 eV lower for 16 of 81 charges, and ended that much higher for 3. Real films have rarer and deeper sites, and other defects, than a few small cells do, and their density may differ.", "film_alone": {"atoms_in_a_cell": {"O": 63, "Y": 42}, "density_g_per_cm3": 5.19, "r²SCAN_permittivity_at_Γ_as_a_median_of_three_cells": {"static": 17.87, "optical": 3.85}, "gap_at_Γ_eV": {"r²SCAN": 4.22, "r²SCAN+rVV10": 4.15, "PBEsol": 3.64, "HSE06": 5.21, "DD-PBE0": 6.03}}, "definitions": "An energy of solution is that of moving one atom from its own crystal (fcc Au, relaxed in each semilocal method on a dense mesh), or from the vacuum, to the lowest site found in a cell. Any electrons go to or from the middle of that method's gap. A real contact sets another Fermi level, and each eV higher adds the charge × 1 eV, so a negative energy needn't mean that the metal dissolves. A charge is the whole cell's, and needn't be the guest's oxidation state. Its images are corrected by Kumagai and Oba's scheme. Charges from −1 to +3 were tried. A learned potential relaxed over 100 starts in a cell, in its voids and its bonds, and at each charge r²SCAN relaxed the lowest few and some others. In cell 1 r²SCAN also started from low sites found there for Cu and Ru. In cell 2 r²SCAN also started from low sites found there for Rh. The guest replaces no atom, so a slow reaction with the film could end lower. A charge has values only if r²SCAN leaves no loose electron, hole or spin in the film in at least half of the cells, though the film's own bonds may take up or give a pair of electrons. A level under 0 or over the gap lies in a band. Two of the film's atoms count as bonded up to 0.33 Å over their covalent radii's sum, unless both are Si, Ge, B or P and they share two or more N, O or C neighbours. A bond is listed as broken or made only if their distance also changes by over 0.5 Å, and a metal's contacts with metals, Si or Ge aren't listed.", "stablest_charge_at_mid-gap": {"r²SCAN": "+1", "r²SCAN+rVV10": "+1", "PBEsol": "+1", "HSE06": "+1", "DD-PBE0": "+1"}, "its_mean_energy_of_solution_eV": {"from_its_crystal": {"r²SCAN": 1.59, "r²SCAN+rVV10": 1.43, "PBEsol": 1.42}, "from_the_free_atom": {"r²SCAN": -1.84, "r²SCAN+rVV10": -2.39, "PBEsol": -2.32, "HSE06": -1.39, "DD-PBE0": -1.44}}, "references'_moments_μB": {"the_free_atom": 1.0}, "mean_charge_levels_over_the_valence_edge_eV": {"r²SCAN": {"+3/+1": 0.75, "+1/−1": 2.12}, "r²SCAN+rVV10": {"+3/+1": 0.74, "+1/−1": 2.11}, "PBEsol": {"+3/+1": 0.61, "+1/−1": 1.87}, "HSE06": {"+3/+1": 1.44, "+1/−1": 2.92}, "DD-PBE0": {"+3/+1": 1.87, "+1/−1": 3.37}}, "methods_agree_on": {"the_stablest_charge": true, "the_sign_from_its_crystal": true, "the_sign_from_the_free_atom": true}, "by_charge": {"−1": {"mean_from_its_crystal_eV": {"r²SCAN": 1.6, "r²SCAN+rVV10": 1.5, "PBEsol": 1.5}, "mean_from_the_free_atom_eV": {"r²SCAN": -1.83, "r²SCAN+rVV10": -2.32, "PBEsol": -2.23, "HSE06": -0.76, "DD-PBE0": -0.73}, "r²SCAN_lowest_sites": {"cell 2": {"from_its_crystal_eV": 1.6, "charge_correction_in_that_eV": 0.08, "film's_bonds_changed": {"broken": {"Y–O": 3}, "made": {"Y–O": 5}}, "neighbours_Å": "O 2.29, Y 2.83, Y 2.98, Y 3.00, Y 3.20, Y 3.32", "guest's_Bader_charge_e": -0.73, "cell's_moment_μB": 0, "highest_filled_level": {"over_the_film's_valence_edge_eV": 1.13, "share_on_the_guest": 0.34}, "atoms_within_3.6_Å_of_the_guest_xyz": "O -1.24 1.12 1.57; O -1.94 -1.40 -1.48; Y 0.15 -2.20 -1.77; O 2.36 0.41 1.69; Y 2.56 -1.46 0.44; Y -1.87 0.75 -2.23; O -0.37 2.31 -1.96; Y 0.66 1.91 2.35; Y 1.44 0.90 -2.71; O 3.01 -0.06 -1.29; Y -2.25 -2.36 0.62; O 1.35 -3.17 -0.21; O 1.68 3.00 0.77; O -3.18 1.46 -0.59"}}}, "0": {"mean_from_its_crystal_eV": {"r²SCAN": 2.19, "r²SCAN+rVV10": 2.08, "PBEsol": 2.02}, "mean_from_the_free_atom_eV": {"r²SCAN": -1.24, "r²SCAN+rVV10": -1.73, "PBEsol": -1.71, "HSE06": -0.52, "DD-PBE0": -0.52}, "r²SCAN_lowest_sites": {"cell 2": {"from_its_crystal_eV": 2.19, "film's_bonds_changed": {"broken": {"Y–O": 3}, "made": {"Y–O": 4}}, "neighbours_Å": "O 2.17, Y 2.95, Y 3.00, Y 3.33, Y 3.52", "guest's_Bader_charge_e": -0.3, "cell's_moment_μB": 1.0, "guest's_Hirshfeld_moment_μB": 0.41, "highest_filled_level": {"over_the_film's_valence_edge_eV": 1.19, "share_on_the_guest": 0.41}, "lowest_empty_level": {"over_the_film's_valence_edge_eV": 2.24, "share_on_the_guest": 0.44}, "atoms_within_3.6_Å_of_the_guest_xyz": "O -0.38 -0.99 -1.89; Y 0.96 -0.17 2.79; O -0.93 1.39 2.45; O -0.73 -2.78 0.79; Y 2.08 2.15 -0.32; O -3.02 -0.79 0.23; Y -1.91 -2.31 -0.95; Y -1.56 0.74 -2.67; O -2.21 2.11 -0.93; O 2.61 1.05 1.53; O 0.41 3.25 0.36; O 2.92 0.37 -1.51; Y -2.82 1.35 1.17; O 2.15 -1.89 1.88; Y 1.69 -1.36 -2.66; O 2.40 -2.41 -0.87; Y 3.38 -0.87 0.44"}}}, "+1": {"mean_from_its_crystal_eV": {"r²SCAN": 1.59, "r²SCAN+rVV10": 1.43, "PBEsol": 1.42}, "mean_from_the_free_atom_eV": {"r²SCAN": -1.84, "r²SCAN+rVV10": -2.39, "PBEsol": -2.32, "HSE06": -1.39, "DD-PBE0": -1.44}, "r²SCAN_lowest_sites": {"cell 2": {"from_its_crystal_eV": 1.59, "charge_correction_in_that_eV": 0.06, "film's_bonds_changed": {"broken": {"Y–O": 8}, "made": {"Y–O": 8}}, "neighbours_Å": "O 1.98, O 1.99, Y 2.84, Y 3.10", "guest's_Bader_charge_e": 0.21, "cell's_moment_μB": 0, "lowest_empty_level": {"over_the_film's_valence_edge_eV": 3.61, "share_on_the_guest": 0.23}, "atoms_within_3.6_Å_of_the_guest_xyz": "O -1.22 -1.19 1.02; O 1.17 1.42 -0.76; O 2.07 -0.95 1.51; Y -2.41 1.03 1.09; Y 3.06 0.32 -0.23; Y 0.78 -2.00 -2.24; O -1.70 2.61 -0.37; Y 0.30 -1.67 2.75; Y -2.51 -1.99 -0.69; O 0.14 -0.22 -3.27; Y 0.80 3.23 0.49; O 2.70 -1.71 -1.05; O 1.93 1.96 2.05; O -0.67 -3.34 -1.08"}}}, "+2": {"mean_from_its_crystal_eV": {"r²SCAN": 3.29, "r²SCAN+rVV10": 3.12, "PBEsol": 3.0}, "mean_from_the_free_atom_eV": {"r²SCAN": -0.13, "r²SCAN+rVV10": -0.7, "PBEsol": -0.73, "HSE06": 0.13, "DD-PBE0": 0.07}, "r²SCAN_lowest_sites": {"cell 2": {"from_its_crystal_eV": 3.29, "charge_correction_in_that_eV": 0.34, "film's_bonds_changed": {"broken": {"Y–O": 1}, "made": {"Y–O": 1}}, "neighbours_Å": "O 2.02, O 2.05, O 2.30, O 2.57", "guest's_Bader_charge_e": 0.62, "cell's_moment_μB": 1.0, "guest's_Hirshfeld_moment_μB": 0.4, "highest_filled_level": {"over_the_film's_valence_edge_eV": -0.07, "share_on_the_guest": 0.36}, "lowest_empty_level": {"over_the_film's_valence_edge_eV": 0.98, "share_on_the_guest": 0.4}, "atoms_within_3.6_Å_of_the_guest_xyz": "O -1.44 0.70 1.23; O 1.46 -0.51 -1.34; O 1.89 0.26 1.30; O -1.70 -1.24 -1.47; Y 0.25 1.93 2.20; Y 0.27 -2.27 -2.06; O -0.61 2.15 -2.15; Y 2.81 -1.59 0.18; O 1.33 2.92 0.58; Y -2.16 0.73 -2.45; Y -2.44 -2.32 0.41; Y 1.14 0.89 -3.13; O -0.88 -3.01 1.63; O 1.35 -3.25 -0.44"}}}, "+3": {"mean_from_its_crystal_eV": {"r²SCAN": 4.31, "r²SCAN+rVV10": 4.11, "PBEsol": 3.84}, "mean_from_the_free_atom_eV": {"r²SCAN": 0.89, "r²SCAN+rVV10": 0.29, "PBEsol": 0.11, "HSE06": 0.94, "DD-PBE0": 0.85}, "r²SCAN_lowest_sites": {"cell 2": {"from_its_crystal_eV": 4.31, "charge_correction_in_that_eV": 0.71, "film's_bonds_changed": {"broken": {"Y–O": 3}, "made": {"Y–O": 3}}, "neighbours_Å": "O 1.96, O 2.01, O 2.01, O 2.02", "guest's_Bader_charge_e": 1.05, "cell's_moment_μB": 0, "lowest_empty_level": {"over_the_film's_valence_edge_eV": 1.79, "share_on_the_guest": 0.39}, "atoms_within_3.6_Å_of_the_guest_xyz": "O -1.43 0.23 1.33; O 1.44 -0.21 -1.39; O 1.55 0.47 1.20; O -1.43 -0.69 -1.25; Y -0.01 2.11 2.11; Y 0.24 -2.03 -2.17; Y 2.81 -1.31 0.18; Y -2.55 -1.88 0.47; O 1.26 -2.99 -0.52; O 1.09 3.12 0.50; O -1.05 -2.80 1.63; O -0.84 2.49 -2.17; Y 0.91 1.20 -3.17; Y -2.36 1.02 -2.48"}}}}, "doubts": ["Some of these results are doubtful; see the notes after them."], "notes_on_the_results": {"doubts": ["At charge +1 in cell 2, the film ends 0.11 eV lower in r²SCAN once the guest is taken out again, and that gain isn't counted."]}, "run_times": ["the guest's starting places, by geometry alone: 9 s on 4 vCPUs (AMD EPYC 9755).", "relaxations with a learned potential, and not DFT, 10 runs (106 atoms): 3 to 11 s each on one shared H100.", "relaxations at each charge, in r²SCAN at the searches' cutoff, in our DFT code (106 atoms): 134 s on one H100.", "relaxations at each charge, in r²SCAN at the searches' cutoff, in our DFT code, 6 runs (106 atoms): 295 to 1,170 s each on 4 vCPUs (AMD EPYC 9755).", "single points in r²SCAN, then r²SCAN+rVV10, then PBEsol, with the search for lower states, in our DFT code, 6 runs (105 to 106 atoms): 120 to 303 s each on 8 vCPUs (AMD EPYC, AMD EPYC 9755).", "single points in HSE06, then DD-PBE0, with the search for lower states, in our DFT code (105 atoms): 14 s on one H200.", "relaxations of the film with the guest taken out, in r²SCAN at the searches' cutoff, in our DFT code (105 atoms): 775 s on 4 vCPUs (AMD EPYC 9755).", "single points in r²SCAN, with the search for lower states, in our DFT code (105 atoms): 276 s on 8 vCPUs (AMD EPYC 9755).", "single points in HSE06, then DD-PBE0, with the search for lower states, in our DFT code, 5 runs (106 atoms): 21 to 32 s each on one H100.", "the free atom in r²SCAN, in our DFT code (1 atoms): 26 s on 8 vCPUs (AMD EPYC).", "the free atom in r²SCAN+rVV10, in our DFT code (1 atoms): 33 s on 8 vCPUs (AMD EPYC).", "the free atom in PBEsol, in our DFT code (1 atoms): 16 s on 8 vCPUs (AMD EPYC).", "the free atom in HSE06, in our DFT code (1 atoms): 22 s on 8 vCPUs (AMD EPYC).", "the free atom in DD-PBE0, in our DFT code (1 atoms): 36 s on 8 vCPUs (AMD EPYC 9755).", "the guest's own crystal, relaxed in r²SCAN, in our DFT code (1 atoms): 10 s on 8 vCPUs (AMD EPYC).", "the guest's own crystal, relaxed in r²SCAN+rVV10, in our DFT code (1 atoms): 11 s on 8 vCPUs (AMD EPYC).", "the guest's own crystal, relaxed in PBEsol, in our DFT code (1 atoms): 8 s on 8 vCPUs (AMD EPYC)."]}